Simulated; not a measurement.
{"step": "Ru(EtCp)2* → Ru(EtCp)* + (EtCp)*", "abbreviations": {"EtCp": "ethylcyclopentadienyl, C7H9"}, "face": "CsCl-type RuSi(110)", "about": "Part of a network of reactions for the thermal atomic layer deposition of RuSi on itself. The slab was cut from the crystal at rev-vdW-DF2's lattice (a = 2.931 Å), and is 6.3 Å thick, with its lowest 50% of atoms held and Ru and Si outermost. In rev-vdW-DF2 it had the lowest surface energy of 8 endings of 5 low-index faces that aren't polar, each in its smallest cell, at chemical potentials midway between those of the film's equilibria with its two neighbouring solids. In rev-vdW-DF2's tests of this slab with Cl, CO and an adatom, a finer k-mesh than the energies' moved an energy of adsorption by up to 0.03 eV (1.5%), a wider cell (where the site was the same) by 0.02 eV (1.1%), and more held layers by 0.04 eV (2.2%), where the percentages are of those energies' mean size. The film is taken to be this form of the crystal, though it may grow in another, or be amorphous.", "method": "Plane-wave PAW DFT in our DFT code. rev-vdW-DF2 made the structures and vibrations, from starts that learned potentials proposed, and r²SCAN+rVV10, optB88-vdW and RPBE are single points on those structures. optB88-vdW is close kin to rev-vdW-DF2, so their agreement shows little, and RPBE has no dispersion, so it binds large fragments too weakly. A star marks what is adsorbed. Each fragment is alone in its cell on a clean face, where a film that grows is crowded and rough. Energies are electronic, with no zero-point energy unless they say so. The slab is Ru56Si56, with its lowest 56 atoms held, in a cell of 1.70 nm² by 27.5 Å, with a dipole correction. Its k-mesh is 2×2 shifted for structures and 3×3 for energies, which are extrapolated from a Gaussian smearing of 0.2 eV. Each energy had a search for lower electronic states. rev-vdW-DF2's also tested for a magnet, and the other methods have spin only where it found one. Wavenumbers are with the slab held still, so by the reduced mass the stretch of a bond to one of its atoms is too low, by up to about half where that atom is much the lighter. Reactants and products are each at their lowest found, and apart, from runs that aren't among those timed here. For a metal complex that any cycle doses, a whole silane, H2, O2, O3 and N2O, that is only among the forms in which it lands from the gas. Free molecules and solids were relaxed in rev-vdW-DF2 too, in cells and meshes of their own, and each method has one cutoff for them and the slab. Atoms count as bonded within 1.22 times the sum of their covalent radii plus 0.1 Å, and hollows of different stacking aren't told apart.", "search": "The learned potential PET-MAD began 32 scans, and refined the lowest, which it also tried at 24 other places. Another learned potential climbed from 32 copies of the lowest tops. DFT tried 3 of the lowest paths, and a lower one may exist. Moves between sites and conformers are taken to be faster than the step. One calculator jumped between all these structures, which is the likely cause of any warning on its trajectory's energy.", "known_errors": ["Against 15 barriers of small molecules on Ru, Rh, Ir and NiAl, derived from measurements (three are those of functionals that match molecular beams, one of them RPBE), the mean absolute error was 0.41 eV (46% of the mean size) in rev-vdW-DF2, 0.50 (55%) in r²SCAN+rVV10, 0.35 (39%) in optB88-vdW and 0.16 (18%) in RPBE. On average rev-vdW-DF2 put the 7 from the gas 0.56 eV (77%) too low, the 5 splittings on the surface 0.29 eV (31%) too low and the 3 recombinations 0.28 eV (22%) too high. In rev-vdW-DF2, 29 differences between them of over 0.2 eV (0.87 on average) were 58% off, and 86% had the right sign. So rev-vdW-DF2 missed our pass mark (0.2 eV and 25%, with differences under 50% off and 85% right in sign). RPBE met it. Trends between faces are barely tested. No measured case had a halogen, a precursor or a large ligand, or was on Mo or a silicide.", "In all 26 whole reactions that were checked against tabulated enthalpies (of metal halides, carbonyls and RuO₄), all four methods put the way from the gaseous precursor to the film too far uphill, by a mean 1.6 to 1.9 eV a molecule (47% to 57% of the mean size). Their spread doesn't show this error, and how it's shared among the steps is unknown.", "A random 162 steps were searched again on PET-MAD alone, about three times as hard and from another seed. In rev-vdW-DF2 its top was over 0.1 eV lower (about 14% of a typical barrier) in 24, and that much higher in 11. Only 10 of the lower ones were converged saddles that lead to the products, and those were at most 0.5 eV lower.", "As a test of the program alone, VASP made r²SCAN+rVV10 single points on the same structures for 1099 steps of smaller fragments without spin. Its barriers differed from our DFT code's by a mean 0.004 eV (0.6% of their mean size), and by at most 0.03."], "outcome": "The top is a saddle that was converged on DFT's forces, with a negative curvature along its mode. DFT relaxations from its two sides gave the structures before and after it. Those could stop at 0.05 eV/Å, so either may be a shelf and no true minimum. The saddle's mode hardly changes the reacting Ru–C distance, so it's mainly another motion, such as a turn, a slide or an approach to the slab.", "top_above_the_reactants_eV": {"rev-vdW-DF2": 2.07, "r²SCAN+rVV10": 2.13, "optB88-vdW": 2.06, "RPBE": 2.57, "range": "0.51 eV, 23% of their mean size (0.07 eV without RPBE)"}, "top_above_the_free_molecule_eV": {"rev-vdW-DF2": 1.16, "r²SCAN+rVV10": 1.06, "optB88-vdW": 1.04, "RPBE": 3.11, "range": "2.07 eV, 130% of their mean size (0.12 eV without RPBE)", "signs": "agree"}, "reaction_energy_eV": {"rev-vdW-DF2": -0.88, "r²SCAN+rVV10": -0.92, "optB88-vdW": -0.74, "RPBE": 0.08, "range": "1.00 eV, 153% of their mean size (0.18 eV without RPBE)", "signs": "differ, but only by RPBE's"}, "rates": {"about": "By transition-state theory, at kT/h over the highest in free energy of the top and the two sides, with no tunnelling, diffusion or count of equivalent paths. Where two fragments meet, a constant is per site, and is to be multiplied by both coverages. The adsorbate's atoms vibrate harmonically on a rigid slab, with imaginary modes and those under 50 cm⁻¹ raised to that, which understates the entropy of what is loosely bound.", "°C": [200, 300, 400], "forward": {"rev-vdW-DF2_zero_point_change_to_the_top_eV": -0.13, "rev-vdW-DF2_prefactor_over_the_top_at_300_°C_per_s": "1.0e+13", "log10_rate_constant_per_s": {"rev-vdW-DF2": [-7.7, -4.0, -1.4], "r²SCAN+rVV10": [-8.3, -4.5, -1.9], "optB88-vdW": [-7.6, -4.0, -1.4], "RPBE": [-13.0, -8.4, -5.2], "range": [5.4, 4.4, 3.8], "range_without_RPBE": [0.7, 0.5, 0.5]}}, "backward": {"rev-vdW-DF2_zero_point_change_to_the_top_eV": -0.07, "rev-vdW-DF2_prefactor_over_the_top_at_300_°C_per_s": "7.7e+13", "log10_rate_constant_per_s": {"rev-vdW-DF2": [-16.8, -11.4, -7.6], "r²SCAN+rVV10": [-17.9, -12.3, -8.4], "optB88-vdW": [-15.3, -10.1, -6.5], "RPBE": [-11.9, -7.4, -4.2], "range": [6.0, 4.9, 4.2], "range_without_RPBE": [2.6, 2.2, 1.9]}}, "from_the_gas": {"about": "Of an ideal gas that is trapped at every collision, and then either leaves or takes this step, on 15 sites a nm².", "collisions_per_site_and_s_at_10_Pa": [4800.0, 4300.0, 4000.0], "log10_chance_per_collision": {"rev-vdW-DF2": [-16.1, -13.9, -12.4], "r²SCAN+rVV10": [-15.0, -13.0, -11.6], "optB88-vdW": [-14.7, -12.8, -11.5], "RPBE": [-36.8, -31.0, -26.9], "range": [22.1, 18.2, 15.4], "range_without_RPBE": [1.4, 1.1, 0.9]}}}, "in_rev-vdW-DF2": {"apart": {"Ru(EtCp)2*": "C to 1 Ru", "Ru(EtCp)*": "Ru to 2 Ru and 2 Si", "(EtCp)*": "C to 1 Si; C to 1 Ru (×4)"}, "along_the_path": {"before": {"eV_against_the_top_on_the_structures_mesh": -2.05, "parting_Ru1–C32_Å": 2.17, "bonded": "C to 1 Ru"}, "top": {"eV_against_the_top_on_the_structures_mesh": 0.0, "parting_Ru1–C32_Å": 2.28, "bonded": "C to 1 Ru (×2)"}, "after": {"eV_against_the_top_on_the_structures_mesh": -2.32, "parting_Ru1–C32_Å": 4.49, "bonded": "Ru to 2 Ru and 2 Si; C to 1 Ru"}}, "at_the_top": {"bonds_to_the_slab_Å": {"C30–Ru(s)": [2.29], "C32–Ru(s)": [2.38]}, "own_bonds_Å": {"C2–C6": 1.53, "Ru1–C9": 2.15, "C6–C9": 1.5, "Ru1–C10": 2.12, "C9–C10": 1.45, "Ru1–C12": 2.13, "C10–C12": 1.44, "Ru1–C14": 2.12, "C12–C14": 1.44, "Ru1–C16": 2.12, "C9–C16": 1.44, "C14–C16": 1.44, "C18–C22": 1.53, "C22–C25": 1.49, "C25–C26": 1.41, "C26–C28": 1.4, "Ru1–C30": 2.34, "C28–C30": 1.44, "Ru1–C32": 2.28, "C25–C32": 1.44, "C30–C32": 1.49}, "bader_charge_e": 0.12, "bader_charges_e": {"Ru1": 0.55, "C2": 0.03, "C6": 0.06, "C9": -0.06, "C10": -0.09, "C12": -0.09, "C14": -0.08, "C16": -0.1, "C18": 0.02, "C22": 0.05, "C25": -0.02, "C26": -0.04, "C28": -0.04, "C30": -0.25, "C32": -0.28}, "work_function_eV": {"clean": 5.13, "with_it": 3.9}, "d_band_centre_of_the_bonded_atoms_when_clean_eV": -1.32, "largest_move_of_a_slab_atom_Å": 0.15, "wavenumbers_cm-1": "133i 37 38 44 48 56 68 71 86 97 106 112 152 165 205 214 246 260 321 356 369 414 428 434 457 498 548 567 572 607 616 628 645 735 759 765 799 808 823 827 846 859 873 886 890 958 967 968 999 1010 1032 1035 1039 1043 1044 1052 1053 1148 1187 1188 1209 1226 1245 1263 1298 1305 1332 1346 1355 1357 1364 1371 1393 1406 1412 1429 1433 1441 1444 1447 1453 2642 2702 2837 2886 2904 2912 2932 2945 2974 2995 3006 3013 3105 3112 3119 3128 3132 3139", "structure_Å": "Ru1 0.00 0.00 3.49; C2 1.98 3.23 3.80; H3 2.32 3.21 4.84; H4 2.41 2.35 3.28; H5 2.40 4.12 3.32; C6 0.46 3.23 3.69; H7 0.16 3.37 2.63; H8 0.05 4.11 4.23; C9 -0.22 2.01 4.22; C10 -1.49 1.49 3.75; H11 -2.07 1.90 2.93; C12 -1.83 0.33 4.53; H13 -2.72 -0.28 4.40; C14 -0.76 0.11 5.46; H15 -0.70 -0.71 6.18; C16 0.23 1.14 5.27; H17 1.17 1.22 5.81; C18 -1.36 -3.82 3.56; H19 -1.89 -4.72 3.89; H20 -1.54 -3.02 4.30; H21 -1.81 -3.51 2.60; C22 0.13 -4.10 3.41; H23 0.28 -4.92 2.67; H24 0.55 -4.50 4.35; C25 0.96 -2.93 2.98; C26 2.33 -2.76 3.26; H27 2.96 -3.50 3.77; C28 2.75 -1.50 2.83; H29 3.73 -1.05 2.98; C30 1.68 -0.86 2.11; H31 1.55 0.26 2.14; C32 0.52 -1.81 2.20; H33 -0.56 -1.50 2.12; Ru(s) 2.37 -0.65 -0.06; Ru(s) 0.05 -2.34 -0.07"}}, "notes": ["Ru(EtCp)2* is taken as it lands from the gas, with no full bond from its Ru to the slab. A form with one may be much lower, and may be the one in which it lands on another face.", "Whatever has over nine atoms other than H is in a wider cell than the rest. Each energy is taken against its own cell's clean slab.", "In RPBE the reactant lies above the free molecule at this structure, so that method's rates here mean little."], "run_times": ["a search for a fragment's poses with the learned potential PET-MAD (145 atoms): 1,181 s on 16 vCPUs (AMD EPYC).", "a search for a step's saddles with the learned potential PET-MAD (145 atoms): 4,854 s on 16 vCPUs (Intel Xeon).", "rev-vdW-DF2 search for a saddle and its ends in our DFT code, with the learned potential PET-MAD choosing the steps, 2 runs (145 atoms): 2,016 to 2,158 s each on 16 vCPUs (AMD EPYC).", "rev-vdW-DF2 relaxation of a slab in our DFT code (112 atoms): 51 s on 16 vCPUs (AMD EPYC).", "rev-vdW-DF2 single point on a slab in our DFT code, with a search for lower electronic states, 3 runs (112 to 145 atoms): 35 to 621 s each on 16 vCPUs (AMD EPYC).", "r²SCAN+rVV10 single point on a slab in our DFT code, with a search for lower electronic states, 2 runs (112 to 145 atoms): 280 to 662 s each on 16 vCPUs (AMD EPYC, Intel Xeon).", "optB88-vdW single point on a slab in our DFT code, with a search for lower electronic states, 2 runs (112 to 145 atoms): 97 to 153 s each on 16 vCPUs (AMD EPYC, Intel Xeon).", "RPBE single point on a slab in our DFT code, with a search for lower electronic states, 2 runs (112 to 145 atoms): 56 to 69 s each on 16 vCPUs (AMD EPYC).", "searches for saddles and their ends with a learned potential, and not DFT (145 atoms): 16 s on one shared H100.", "rev-vdW-DF2 force constants of an adsorbate by finite differences in our DFT code, 6 runs (145 atoms): 814 to 1,446 s each on 16 vCPUs (AMD EPYC, Intel Xeon)."]}